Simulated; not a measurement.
{"formula": "SrTiO3", "space_group": "P2_1/m", "property": "Seebeck coefficient against doping and temperature", "of": {"carriers": "electrons"}, "method": {"name": "Boltzmann equation at a constant relaxation time, on r²SCAN's bands with spin–orbit coupling", "program": "The DFT code and BoltzTraP2 26.3.1", "known_error": "In our only tests with gaps over 1 eV in r²SCAN, on three oxides and TiCoSb, whose gaps reach 2.2 eV, it fell short of all 14 measured coefficients, typically by a third."}, "notes": ["BoltzTraP2 interpolated the bands from 181 k-points that symmetry leaves distinct, and misses further points near the edges by about 2 meV.", "Each mass is that of one parabolic band with as many electrons and the same conductivity or Seebeck coefficient.", "The values without an axis are for grains of all orientations side by side. In so low a symmetry the axes are the conductivity's principal ones, which are found anew at each doping and temperature.", "While one sign of carrier conducts, the coefficient depends on how the relaxation time changes with energy, and not on its length. The second set of values has scattering in proportion to the density of states, which in doped crystals missed measurements by more, nearly always falling short, and sometimes had the wrong sign.", "Doping only moves the Fermi level in the static crystal's bands, which is crude at 10²¹ per cm³. Phonon drag and polarons are left out, and whether the crystal can be so doped or so heated isn't calculated.", "The remaining notes are on the crystal's structure and ground state.", "In a wide-gap oxide of Ti, V, Nb, Ta, Mo or W, the gap in r²SCAN is typically 0 to 15% below the measured edge of absorption, by our tests."], "caution": "Some of these results are doubtful; see the notes after them.", "structure": {"cell": {"a": 5.807, "b": 3.863, "c": 7.85, "beta": 111.88}, "sites": [["Sr", "2e", 0.0531, 0.25, 0.3073], ["Ti", "2e", 0.4811, 0.25, 0.8385], ["O", "2e", 0.1928, 0.25, 0.6422], ["O", "2e", 0.5648, 0.25, 0.1097], ["O", "2e", 0.7456, 0.25, 0.7814]], "relaxed_in": "r²SCAN", "starting_structure": "a calculated one from the Open Quantum Materials Database"}, "values": {"net_doping_per_cm3": [1e+18, 1e+19, 1e+20, 1e+21], "seebeck_coefficient_microvolt_per_K": {"300 K": [-722, -524, -329, -154], "600 K": [-820, -622, -424, -230], "900 K": [-867, -668, -470, -274]}, "seebeck_coefficient_with_scattering_by_density_of_states_microvolt_per_K": {"300 K": [-648, -450, -255, -79], "600 K": [-759, -561, -363, -172], "900 K": [-832, -634, -436, -244]}, "seebeck_coefficient_by_axis_microvolt_per_K": {"best conducting": {"300 K": [-736, -538, -342, -167], "600 K": [-834, -636, -438, -244], "900 K": [-882, -684, -486, -290]}, "second": {"300 K": [-702, -504, -308, -126], "600 K": [-791, -593, -395, -201], "900 K": [-832, -634, -436, -238]}, "third": {"300 K": [-716, -518, -324, -159], "600 K": [-812, -614, -415, -219], "900 K": [-846, -648, -450, -251]}}, "conductivity_over_relaxation_time_1e18_per_ohm_m_s": {"300 K": [0.0038, 0.038, 0.37, 3.0], "600 K": [0.0019, 0.019, 0.19, 1.7], "900 K": [0.0013, 0.013, 0.13, 1.2]}, "conductivity_over_relaxation_time_by_axis_1e18_per_ohm_m_s": {"best conducting": {"300 K": [0.0063, 0.063, 0.62, 5.3], "600 K": [0.0035, 0.035, 0.34, 3.2], "900 K": [0.0025, 0.025, 0.25, 2.4]}, "second": {"300 K": [0.0037, 0.037, 0.35, 2.7], "600 K": [0.0015, 0.015, 0.14, 1.2], "900 K": [0.00087, 0.0087, 0.086, 0.79]}, "third": {"300 K": [0.0016, 0.016, 0.15, 1.2], "600 K": [0.00075, 0.0075, 0.074, 0.66], "900 K": [0.00048, 0.0048, 0.047, 0.44]}}, "fermi_level_above_the_conduction_band_bottom_eV": {"300 K": [-0.15, -0.1, -0.04, 0.04], "600 K": [-0.39, -0.27, -0.15, -0.03], "900 K": [-0.64, -0.46, -0.28, -0.1]}, "conductivity_mass_in_electron_masses": {"300 K": [7.3, 7.4, 7.5, 9.3], "600 K": [15, 15, 15, 17], "900 K": [22, 22, 22, 23]}, "seebeck_mass_in_electron_masses": {"300 K": [5.9, 5.9, 5.9, 6.3], "600 K": [6.3, 6.3, 6.3, 6.2], "900 K": [6.0, 6.0, 6.0, 5.9]}, "highest_power_factor_over_relaxation_time_1e10_W_per_m_K2_s": {"300 K": 7.2, "600 K": 9.0, "900 K": 9.1}, "doping_at_that_power_factor_per_cm3": {"300 K": 9e+20, "600 K": 1e+21, "900 K": 1e+21}, "seebeck_coefficient_at_that_power_factor_microvolt_per_K": {"300 K": -164, "600 K": -230, "900 K": -274}, "gap_of_these_bands_eV": 4.49}, "ground_state": {"method": "r²SCAN", "program": "dft", "energy_above_hull_meV_per_atom": 82, "magnetic_order": "none"}, "notes_on_the_results": {"notes": ["The electrons are so heavy that they may hop rather than move in bands, which the calculation assumes.", "The bands have a gap of 4.49 eV, against a gap of 4.49 eV without spin–orbit coupling.", "Within 0.3 eV of their bottom, the conduction bands have minima at Γ (one valley), at the zone-boundary point k = (0, 0.5, 0.5) (one valley, shared by 2 bands, 0.10 eV higher) and at the zone-boundary point k = (0, 0, 0.5) (one valley, 0.18 eV higher). Here k is in the reciprocal axes of the conventional cell. Valleys with a barrier of under 15 meV between them count as one.", "The highest power factor is sought among the dopings of 10¹⁷ to 10²¹ per cm³ that give the coefficient the carriers' own sign, and leave the Fermi level within 0.5 eV of the gap. At 600 and 900 K it is still rising at one of those limits.", "The remaining notes are on the crystal's structure and ground state.", "The crystal lies 82 meV per atom above another structure of this formula, one from the Materials Project in space group I4/mcm."]}, "run_times": {"this_property": ["r²SCAN+SOC single point with band energies, 2 runs (10 atoms, 60 k-points): 12 s (bands at 72 k-points) and 20 s (bands at 149 k-points) on 16 vCPUs (AMD EPYC).", "BoltzTraP2, band interpolation and Boltzmann transport (10 atoms, 14 bands, 181 irreducible k-points): 7 s on 4 vCPUs (Intel Xeon).", "BoltzTraP2, band interpolation and search for valleys (10 atoms, 14 bands, 181 irreducible k-points): 2 s on 4 vCPUs (Intel Xeon).", "Together these used 9.1 vCPU-minutes."]}}